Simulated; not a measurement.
{"material": "amorphous Si₆₆Mg₂₀Ge₁₄ oxide", "nominal_atomic_percent": {"Ge": 5.0, "Mg": 7.14, "O": 64.29, "Si": 23.57}, "how_its_cells_were_made": "The learned potential PET-MAD-S 1.6 cooled 6 melts of about 99 atoms (starting temperature 3700 to 4300 K) at 82 to 95 K/ps, with its pressure corrected to DFT's, to 45% of their starting temperature, and then to 300 K in a few ps. VASP, in r²SCAN+rVV10 without spin, then relaxed each glass's atoms and volume at 0 K. Springs kept the hot anions from pairing. So fast a quench leaves more disorder than a real glass has, and the composition may really crystallise or unmix.", "cell": "Number 2 of 6. One cell's values scatter about the glass's.", "atoms_in_the_cell": {"Ge": 5, "Mg": 7, "O": 63, "Si": 23}, "structure": {"method": "A learned potential's quench, last relaxed in r²SCAN+rVV10 by our DFT code.", "cubic_cell_side_angstrom": 11.174, "positions_angstrom": {"Ge": [[0.62, 10.61, 7.49], [2.59, 6.95, 10.51], [6.99, 9.22, 6.02], [3.29, 9.66, 9.28], [3.86, 1.08, 0.01]], "Mg": [[9.12, 3.15, 10.5], [3.89, 9.27, 1.16], [7.15, 1.08, 10.05], [1.49, 2.53, 0.82], [0.63, 7.4, 1.24], [3.33, 2.25, 3.11], [6.49, 9.19, 9.37]], "O": [[6.61, 8.26, 7.53], [6.52, 10.78, 6.61], [4.01, 9.33, 2.99], [3.95, 4.86, 5.73], [6.09, 3.73, 7.04], [8.82, 4.98, 5.05], [2.96, 2.56, 10.37], [8.36, 9.69, 2.66], [0.07, 9.26, 6.6], [3.49, 9.8, 5.6], [7.58, 2.71, 3.69], [10.05, 7.92, 1.62], [8.69, 0.45, 4.42], [1.52, 0.44, 6.45], [1.97, 6.54, 6.23], [5.48, 8.77, 11.17], [2.26, 5.61, 3.79], [10.19, 10.77, 10.92], [10.84, 2.22, 0.2], [3.69, 3.89, 8.18], [10.12, 0.49, 2.19], [9.98, 8.71, 9.27], [3.48, 7.92, 9.32], [11.16, 6.75, 7.86], [5.22, 6.02, 7.71], [10.7, 7.26, 5.29], [1.02, 5.57, 1.39], [3.27, 10.53, 10.8], [10.96, 4.69, 3.5], [5.22, 3.9, 10.31], [4.0, 7.34, 4.81], [6.63, 3.68, 1.41], [1.72, 9.96, 8.68], [6.91, 6.55, 5.69], [6.74, 5.19, 3.47], [7.84, 5.93, 8.09], [8.49, 7.24, 3.72], [10.37, 0.0, 8.35], [2.9, 5.26, 10.28], [8.45, 1.55, 0.23], [6.08, 1.41, 8.26], [2.93, 1.25, 1.42], [8.04, 2.77, 8.89], [5.95, 8.98, 4.68], [10.49, 9.73, 4.11], [0.84, 7.29, 10.29], [4.95, 3.17, 3.37], [5.59, 6.07, 0.47], [7.27, 7.39, 10.12], [9.97, 2.68, 4.92], [7.98, 10.47, 9.45], [5.51, 0.98, 10.99], [7.85, 2.05, 6.3], [9.72, 6.18, 9.92], [2.64, 7.8, 0.84], [7.7, 4.83, 10.6], [1.84, 3.36, 2.5], [0.0, 4.79, 6.12], [8.7, 9.01, 5.93], [4.85, 10.22, 8.56], [7.38, 7.59, 1.53], [2.92, 0.93, 4.32], [4.05, 0.84, 6.75]], "Si": [[4.71, 4.58, 7.12], [6.22, 4.6, 0.19], [10.27, 4.27, 4.87], [9.9, 0.94, 0.63], [8.49, 2.0, 4.82], [4.3, 8.9, 4.46], [10.75, 7.29, 9.29], [9.43, 10.71, 3.31], [9.59, 10.28, 9.5], [0.38, 6.35, 6.36], [8.15, 6.09, 9.66], [1.25, 4.82, 2.76], [5.32, 0.22, 7.46], [7.1, 2.58, 7.61], [3.06, 6.08, 5.1], [6.64, 6.63, 7.25], [2.97, 0.2, 5.67], [10.24, 8.82, 5.43], [6.35, 7.5, 0.35], [6.39, 3.64, 3.06], [7.76, 5.99, 4.41], [3.68, 3.92, 9.79], [8.68, 8.11, 2.35]]}}, "density": {"method": "The volume that VASP's r²SCAN+rVV10 gave after the learned potential's quench.", "known_error": "It was 4% from the measured density (root mean square) in 45 oxide glasses and dense films.", "g_per_cm3": 2.6}, "thermal_conductivity": {"method": "Calculated by the harmonic theory of Allen and Feldman, in r²SCAN+rVV10 without spin, by our plane-wave PAW DFT code. That relaxed the cell's atoms again at its volume, to 0.003 eV/Å, and found its force constants by perturbation theory, at 500 eV and Γ. They were interpolated to 4×4×4 wavevectors, with the long-ranged forces of the Born charges. A mode's diffusivity sums its couplings to the others by the heat flux, and we gave that sum's delta function a Gaussian's standard deviation of 1.4 meV, which is four spacings of the lower half of the modes. The modes have Bose–Einstein statistics, and the structure is frozen at every temperature. Anharmonicity, the long free paths of sound waves, any electrons' heat and a film's interfaces are left out.", "known_error": "It usually reads low, and it failed its check on films. For about 55 bulk oxide glasses at room temperature, it gave a median 0.8 of the measured value, and 0.65 to 1.1 for eight in ten. About a quarter of those were measured as diffusivities, which we multiplied by our own heat capacities. For 19 oxide and nitride films the median was 0.8 too, but that range was 0.5 to 1.6, and it predicted the changes between one laboratory's films no better than assuming none. In–Zn and In–Ga–Zn oxides read 0.45 to 0.75, and no oxide of Hf or Zr could be checked. Other temperatures are nearly unchecked, and the cold values can be much lower still, as Si₃N₄'s was at 100 K.", "at_300_k_w_per_m_k": 0.846, "along_x_y_and_z_at_300_k_w_per_m_k": [0.876, 0.792, 0.87], "by_temperature_w_per_m_k": {"100 K": 0.445, "150 K": 0.608, "200 K": 0.716, "250 K": 0.791, "300 K": 0.846, "400 K": 0.919, "500 K": 0.965, "600 K": 0.994}}, "dielectric_response": {"method": "Perturbation theory in r²SCAN+rVV10 by our DFT code, on a shifted 2×2×2 mesh, with the ions' part from the harmonic modes at Γ. One soft mode can dominate that part in a cell.", "known_error": "These weren't themselves checked against measurements. In 356 oxide cells both constants were a median 2% above those of a method in VASP, whose static constant erred by about 25% against measured oxides. That one was 1.6 to 1.8 times too high for five of nine films with much La or Zr, and only 0.4 to 0.6 of the four highest measured constants, those of Nb₂O₅, SrTa₂O₆, LaLuO₃ and a bismuth borate.", "electronic_dielectric_constant": 2.35, "static_dielectric_constant": 4.93, "mean_born_charges_e": {"Ge": 3.21, "Mg": 1.99, "O": -1.65, "Si": 3.2}}, "run_times": ["r²SCAN+rVV10 relaxation, perturbation theory with a field and Allen–Feldman sums in our DFT code (98 atoms): 501 s on 16 vCPUs (AMD EPYC)."]}